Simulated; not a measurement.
{"material": "amorphous Si₅₄B₃₆Zn₁₀ oxide", "nominal_atomic_percent": {"B": 13.24, "O": 63.24, "Si": 19.85, "Zn": 3.68}, "how_its_cells_were_made": "The learned potential PET-MAD-S 1.6 cooled 6 melts of about 101 atoms (starting temperature 4100 to 4500 K) at 110 to 120 K/ps, with its pressure corrected to DFT's, to 45% of their starting temperature, and then to 300 K in a few ps. VASP, in r²SCAN+rVV10 without spin, then relaxed each glass's atoms and volume at 0 K. Springs kept the hot anions from pairing. So fast a quench leaves more disorder than a real glass has, and the composition may really crystallise or unmix.", "cell": "Number 5 of 6. One cell's values scatter about the glass's.", "atoms_in_the_cell": {"B": 12, "O": 62, "Si": 20, "Zn": 4}, "structure": {"method": "A learned potential's quench, last relaxed in r²SCAN+rVV10 by our DFT code.", "cubic_cell_side_angstrom": 10.908, "positions_angstrom": {"B": [[7.41, 10.7, 6.32], [7.73, 3.96, 1.11], [1.0, 6.44, 0.72], [10.13, 0.11, 0.43], [2.53, 6.97, 2.46], [0.58, 4.43, 5.68], [2.52, 7.59, 8.0], [4.65, 7.05, 1.19], [3.49, 10.47, 5.95], [7.64, 2.15, 5.69], [9.49, 1.83, 9.65], [2.31, 10.76, 3.18]], "O": [[2.16, 0.36, 8.85], [8.2, 7.81, 4.54], [6.43, 9.3, 10.05], [10.2, 0.5, 4.57], [4.96, 1.26, 3.18], [1.39, 9.21, 10.28], [10.6, 3.97, 6.58], [3.08, 8.78, 8.37], [2.21, 10.62, 6.36], [5.95, 7.1, 1.49], [4.28, 4.01, 7.27], [0.08, 0.8, 7.12], [7.86, 7.19, 9.44], [8.27, 5.25, 4.96], [5.7, 10.19, 1.46], [10.8, 7.13, 10.85], [8.14, 1.62, 9.8], [2.3, 2.29, 7.08], [5.85, 9.76, 4.0], [1.47, 7.5, 7.14], [6.07, 3.06, 9.05], [8.35, 2.56, 6.77], [5.62, 7.37, 5.18], [4.03, 9.24, 5.89], [10.34, 1.02, 10.34], [8.55, 7.4, 1.79], [4.12, 6.93, 10.86], [6.56, 9.59, 6.56], [1.78, 5.61, 10.78], [10.38, 8.48, 8.57], [8.21, 4.7, 0.1], [0.25, 5.51, 1.72], [5.94, 4.74, 3.68], [9.95, 6.85, 6.39], [3.87, 10.08, 10.5], [4.0, 4.49, 9.86], [8.7, 10.53, 6.72], [9.89, 9.69, 0.08], [10.45, 7.11, 3.62], [2.4, 1.13, 3.7], [3.9, 7.06, 2.38], [3.45, 10.05, 2.88], [6.97, 0.93, 5.78], [3.68, 3.1, 4.9], [1.76, 7.41, 1.45], [6.85, 2.92, 0.81], [1.1, 10.17, 3.03], [6.01, 5.56, 8.53], [1.89, 4.61, 6.04], [2.98, 6.43, 8.55], [7.51, 6.94, 6.99], [10.77, 9.27, 6.03], [8.18, 4.21, 2.42], [2.03, 6.3, 3.53], [5.71, 0.96, 10.37], [0.18, 4.67, 4.38], [10.19, 0.58, 1.72], [10.0, 2.77, 8.81], [4.21, 0.65, 5.57], [8.6, 4.85, 8.1], [9.42, 9.49, 3.08], [7.52, 2.79, 4.53]], "Si": [[9.38, 3.55, 7.54], [10.86, 8.02, 7.05], [6.71, 2.21, 10.26], [3.85, 1.63, 4.31], [3.05, 3.53, 6.35], [10.81, 8.61, 10.16], [5.43, 10.35, 10.78], [2.64, 9.86, 9.5], [5.06, 4.25, 8.67], [3.18, 5.87, 10.05], [7.54, 6.01, 8.38], [5.02, 10.56, 2.87], [10.19, 10.77, 6.07], [5.52, 8.91, 5.35], [7.43, 4.28, 3.88], [8.47, 6.68, 5.68], [10.47, 10.68, 3.11], [1.68, 0.85, 7.39], [0.48, 5.85, 3.32], [9.12, 7.93, 3.19]], "Zn": [[9.4, 5.9, 0.85], [5.55, 6.54, 3.51], [7.06, 8.69, 8.32], [7.26, 7.79, 0.31]]}}, "density": {"method": "The volume that VASP's r²SCAN+rVV10 gave after the learned potential's quench.", "known_error": "It was 4% from the measured density (root mean square) in 45 oxide glasses and dense films.", "g_per_cm3": 2.49}, "thermal_conductivity": {"method": "Calculated by the harmonic theory of Allen and Feldman, in r²SCAN+rVV10 without spin, by our plane-wave PAW DFT code. That relaxed the cell's atoms again at its volume, to 0.003 eV/Å, and found its force constants by perturbation theory, at 500 eV and Γ. They were interpolated to 4×4×4 wavevectors, with the long-ranged forces of the Born charges. A mode's diffusivity sums its couplings to the others by the heat flux, and we gave that sum's delta function a Gaussian's standard deviation of 1.7 meV, which is four spacings of the lower half of the modes. The modes have Bose–Einstein statistics, and the structure is frozen at every temperature. Anharmonicity, the long free paths of sound waves, any electrons' heat and a film's interfaces are left out.", "known_error": "It usually reads low, and it failed its check on films. For about 55 bulk oxide glasses at room temperature, it gave a median 0.8 of the measured value, and 0.65 to 1.1 for eight in ten. About a quarter of those were measured as diffusivities, which we multiplied by our own heat capacities. For 19 oxide and nitride films the median was 0.8 too, but that range was 0.5 to 1.6, and it predicted the changes between one laboratory's films no better than assuming none. In–Zn and In–Ga–Zn oxides read 0.45 to 0.75, and no oxide of Hf or Zr could be checked. Other temperatures are nearly unchecked, and the cold values can be much lower still, as Si₃N₄'s was at 100 K.", "at_300_k_w_per_m_k": 0.762, "along_x_y_and_z_at_300_k_w_per_m_k": [0.773, 0.671, 0.842], "by_temperature_w_per_m_k": {"100 K": 0.396, "150 K": 0.536, "200 K": 0.635, "250 K": 0.707, "300 K": 0.762, "400 K": 0.84, "500 K": 0.89, "600 K": 0.924}}, "dielectric_response": {"method": "Perturbation theory in r²SCAN+rVV10 by our DFT code, on a shifted 2×2×2 mesh, with the ions' part from the harmonic modes at Γ. One soft mode can dominate that part in a cell.", "known_error": "These weren't themselves checked against measurements. In 356 oxide cells both constants were a median 2% above those of a method in VASP, whose static constant erred by about 25% against measured oxides. That one was 1.6 to 1.8 times too high for five of nine films with much La or Zr, and only 0.4 to 0.6 of the four highest measured constants, those of Nb₂O₅, SrTa₂O₆, LaLuO₃ and a bismuth borate.", "electronic_dielectric_constant": 2.32, "static_dielectric_constant": 4.56, "mean_born_charges_e": {"B": 2.21, "O": -1.61, "Si": 3.27, "Zn": 2.02}}, "run_times": ["r²SCAN+rVV10 relaxation, perturbation theory with a field and Allen–Feldman sums in our DFT code (98 atoms): 353 s on 16 vCPUs (AMD EPYC)."]}